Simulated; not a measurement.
{"formula": "ZnGa2Se4", "space_group": "I-42m", "property": "band gap under pressure", "method": {"name": "r²SCAN, from cells of slightly less and more volume with the shape and atoms relaxed, at 0 K", "program": "dft", "known_error": "In our tests of r²SCAN on nine mostly stiff crystals without moments, the gap's dE/d ln V was on average 1.0 eV from the measured one and its dE/dP 7 meV per GPa, though a soft crystal's error per GPa can be many times that."}, "notes": ["The remaining notes are on the crystal's structure and ground state.", "The gap in r²SCAN is typically 20 to 30% too narrow, by our tests."], "caution": "The crystal's structure or ground state is in some doubt; see the notes after the results.", "values": {"gap_slope_with_pressure_meV_per_GPa": 59.6, "gap_slope_with_log_volume_eV": -2.74, "least_direct_gap_slope_with_log_volume_eV": -2.74, "hydrostatic_bulk_modulus_GPa": 46.0}, "measured": ["Measured: bulk modulus 47 GPa (defect stannite, powder, 300 K, high-pressure X-ray diffraction)."], "structure": {"cell": {"a": 5.463, "c": 11.28}, "sites": [["Zn", "2a", 0, 0, 0], ["Ga", "4d", 0, 0.5, 0.25], ["Se", "8i", 0.2346, 0.2346, 0.3802]], "relaxed_in": "r²SCAN", "starting_structure": "a calculated one from the Alexandria database"}, "ground_state": {"method": "r²SCAN", "program": "dft", "energy_above_hull_meV_per_atom": 8, "band_gap_eV": 1.6, "magnetic_order": "none"}, "notes_on_the_results": {"notes": ["With 2% less and more volume (steps of 0.02 in ln V), and the shape and atoms relaxed, the pressure changes by +0.96 and −0.88 GPa, which is a bulk modulus of 46.0 GPa. Each 1% of volume changes a by 0.29% and c by 0.42%.", "The r²SCAN gap changes by +53 meV when squeezed and by −56 meV when stretched, so dE/d ln V is −2.74 eV and dE/dP is 59.6 meV per GPa.", "The gap stays direct, so the least direct gap has nearly the same slope.", "The remaining notes are on the crystal's structure and ground state.", "The crystal lies 8 meV per atom above another structure of this formula, one from the Materials Project in space group I-4."]}, "run_times": {"this_property": ["r²SCAN relaxation in a fixed cell, 7 runs (7 atoms, 245 k-points): from 13 s (1 step) to 29 s (2 steps) on 4 vCPUs (Intel Xeon), summing to 2.9 min.", "r²SCAN single point with band energies, 3 runs (7 atoms, 75 k-points, bands at 40 k-points): 14 to 25 s each on 4 vCPUs (Intel Xeon), summing to 56 s.", "Together these used 15 vCPU-minutes."]}}